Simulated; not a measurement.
{"formula": "Al5O6(BO3)", "space_group": "Cmc2_1", "property": "refractive index and optical absorption", "method": {"name": "r²SCAN by independent particles, moved to HSE06's gap, without excitons, local fields, phonons or spin–orbit coupling", "program": "dft", "known_error": "In our tests on 54 crystals with direct gaps over 1.2 eV, it missed the refractive index measured below the gap by 3% on average, while Abbe numbers were about a quarter too high, and absorption near the edge was often only half the measured."}, "notes": ["The onsets share the error of HSE06's gap. In our tests on 19 crystals other than halides to which it gave over 6 eV, HSE06 missed the measured gap, mostly an edge of absorption, by 0.65 eV on average, and was usually too narrow.", "The remaining notes are on the crystal's structure and ground state.", "The gap in r²SCAN is typically 20 to 30% too narrow, by our tests."], "values": {"refractive_index_at_long_wavelengths": 1.58, "electronic_permittivity": 2.49, "refractive_index_at_589_nm": 1.59, "refractive_index_at_589_nm_by_polarisation": {"along a": 1.59, "along b": 1.58, "along c": 1.59}, "birefringence_at_long_wavelengths": 0.014, "birefringence_at_589_nm": 0.014, "abbe_number": 82, "onset_of_direct_absorption_at_1_per_μm_eV": 7.25, "onset_above_band_gap_eV": 0.46, "onset_of_direct_absorption_at_10_per_μm_eV": 8.31, "direct_absorption_at_589_nm_per_μm": 0, "efficiency_of_an_ideal_solar_cell_0.5_μm_thick_by_direct_absorption_percent": 0.0}, "structure": {"cell": {"a": 5.678, "b": 14.996, "c": 7.698}, "sites": [["Al", "4a", 0, 0.0563, 0.0001], ["Al", "4a", 0, 0.2031, 0.3508], ["Al", "4a", 0, 0.2444, 0], ["Al", "8b", 0.248, 0.116, 0.6844], ["B", "4a", 0, 0.4846, 0.4623], ["O", "4a", 0, 0.0456, 0.6115], ["O", "4a", 0, 0.1478, 0.1472], ["O", "4a", 0, 0.1696, 0.8161], ["O", "4a", 0, 0.3088, 0.2489], ["O", "4a", 0, 0.4536, 0.0911], ["O", "8b", 0.2104, 0.4522, 0.398], ["O", "8b", 0.2428, 0.1903, 0.4842]], "relaxed_in": "r²SCAN", "starting_structure": "a calculated one from the Materials Project"}, "ground_state": {"method": "r²SCAN", "program": "dft", "energy_above_hull_meV_per_atom": 0, "magnetic_order": "none"}, "notes_on_the_results": {"notes": ["Every transition is moved up by 1.16 eV, which makes the least direct gap 6.82 eV, as in HSE06. The band gap in HSE06 is 6.79 eV, and without phonons nothing is absorbed between the two.", "The transition across r²SCAN's least direct gap, at Γ, is forbidden or nearly so: its Kane energy 2|p|²/m is under 0.01 eV. The first transition at that point whose mean Kane energy is 1 eV or more lies 0.47 eV higher.", "Direct absorption that is under 1 per μm, but can still matter in a thick piece, begins at the least direct gap of 6.82 eV.", "Some polarisation reaches 1 per μm at 7.05 eV, and at 7.67 eV all of them do, a spread of 0.61 eV. By axis, it is first reached at 7.67 eV along a, 7.30 eV along b and 7.05 eV along c.", "Up to 14 eV, the mean ε₂, smoothed, has a peak of 1.9 at 10.2 eV."]}, "run_times": {"this_property": ["HSE06 single point with band energies (30 atoms, 36 k-points, bands at 1 k-point): 2.2 min on 16 vCPUs (AMD EPYC).", "r²SCAN single point with independent-particle optics, 2 runs (30 atoms, 48 k-points): 18 s (1 k-point for the optics, 55 empty bands) and 4.7 min (82 empty bands) on 4 vCPUs (AMD EPYC).", "Together these used 54 vCPU-minutes."]}}